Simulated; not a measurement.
{"formula": "NaFeZr2F11", "space_group": "C2/m", "property": "altermagnetism and spin splitting", "method": {"name": "r²SCAN+U (U = 2.5 eV on Fe)", "program": "dft", "known_error": "Its classing of a given order agreed with a second analysis for all 137 antiferromagnets in our tests, so it is as sure as the calculated order and structure."}, "notes": ["These values belong to the calculated collinear order, which may well not be the real one, and another order would have others.", "In the calculated order, spins are opposed in half of the Fe–Fe pairs at 5.69 Å and in all at 6.76 Å. The real crystal's pattern can be another.", "The remaining notes are on the crystal's structure and ground state.", "In our tests on five chlorides and bromides, the gap in r²SCAN with a U was up to 1.5 eV too narrow. We have tested no fluoride, whose gap may be several eV too narrow.", "r²SCAN+U can choose the wrong magnetic order, or give one to a crystal that really has none."], "caution": "The crystal's structure or ground state is in some doubt; see the notes after the results.", "structure": {"cell": {"a": 9.152, "b": 6.764, "c": 7.823, "beta": 116.49}, "sites": [["Na", "2a", 0, 0, 0], ["Fe", "2c", 0, 0, 0.5], ["Zr", "4i", 0.4948, 0, 0.7654], ["F", "2d", 0, 0.5, 0.5], ["F", "4g", 0, 0.3294, 0], ["F", "4i", 0.2457, 0, 0.6514], ["F", "4i", 0.267, 0, 0.1068], ["F", "8j", 0.0188, 0.2078, 0.3094]], "relaxed_in": "r²SCAN+U (U = 2.5 eV on Fe)", "starting_structure": "a measured one from the Crystallography Open Database"}, "values": {"is_altermagnet": false, "largest_spin_moment_within_a_sphere_μB": 3.48}, "ground_state": {"method": "r²SCAN+U", "program": "dft", "energy_above_hull_meV_per_atom": 3, "magnetic_order": "antiferromagnetic", "kind_of_order_is_decided_in_this_method": false}, "notes_on_the_results": {"notes": ["It isn't an altermagnet, since a translation takes one spin's atoms to the other's, which makes the two spins' bands the same at every k-point. None of the orders that were searched is one.", "The remaining notes are on the crystal's structure and ground state.", "The magnetic order is undecided, since the lowest states are too close to rank with confidence.", "The gap depends on the order: in r²SCAN+U and on the same k-points, another state, with a net moment of 4.0 μB per formula unit, has a gap that is 0.05 eV narrower."]}}